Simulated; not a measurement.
{"formula": "Mg2CdS3", "space_group": "Fdd2", "property": "point defect", "of": {"defect": "Al on Mg's site", "site": ["Mg", "8a", 0, 0, 0]}, "method": {"name": "DD-RSH-CAM supercell at one k-point, with the atoms held where r²SCAN left them after a search in PBEsol, and corrected for its size", "program": "VASP 6.6.1, with our DFT code for the band gap and the permittivities, and pydefect 0.10.1 for the correction", "known_error": "Seventeen donors' levels were 0.19 eV from measured ones on average, but the six deeper than 0.1 eV were 0.4 off and the worst 1.7."}, "notes": ["Only the nearest neighbours are listed, so longer bonds may be left out.", "A shallow level's depth isn't the hybrid's own, since the model takes its mass and permittivity from the study in r²SCAN.", "The remaining notes are on the crystal's structure and ground state.", "The gap in r²SCAN is typically 20 to 30% too narrow, by our tests."], "values": {"host_band_gap_eV": 4.47, "stable_charges": [1, 0], "transition_levels": [{"charges": "+1/0", "above_valence_band_eV": 4.4, "below_conduction_band_eV": 0.07, "kind": "shallow donor"}]}, "structure": {"cell": {"a": 8.102, "b": 24.308, "c": 11.464}, "sites": [["Mg", "8a", 0, 0, 0], ["Mg", "8a", 0, 0, 0.4994], ["Mg", "16b", 0.0008, 0.166, 0.4989], ["Cd", "16b", 0.0007, 0.3319, 0.4992], ["S", "16b", 0.0003, 0.2464, 0.3703], ["S", "16b", 0.0077, 0.0814, 0.8751], ["S", "16b", 0.0073, 0.4171, 0.8775]], "relaxed_in": "r²SCAN", "starting_structure": "a calculated one from the Alexandria database"}, "ground_state": {"method": "r²SCAN", "program": "our DFT code", "energy_above_hull_meV_per_atom": 21, "magnetic_order": "none"}, "notes_on_the_results": {"notes": ["Charges from +1 to −1 were calculated, in a supercell of 72 atoms whose images lie 11.5 Å apart. There, at one mean-value k-point, away from Γ, VASP relaxed 13 defect structures with PBEsol, and then, with r²SCAN, the best at each charge that the defect held. A relaxation stops, often at its first step in the second functional, once it is predicted to gain under 4 meV more in the first or 8 meV in the second, and that gain is counted. One that runs out of steps may have up to 50 meV left. The size correction (after Kumagai and Oba) uses a static permittivity of 7.0 to 7.1 by axis. Of three sites it is on the one that is lowest at a charge of +1, by 0.03 and 0.07 eV in PBEsol. Its other charges were started only there, and on another site its levels may differ.", "VASP then ran DD-RSH-CAM on three of the defect's structures and on the perfect cell, with the atoms held. Those are the states that were stable in r²SCAN or might become so, and the hybrid hasn't tested any other charge. The valence-band top is the perfect cell's highest level, moved by r²SCAN's step from its k-point to the true top, and the gap of 4.5 eV is DD-RSH-CAM's by our DFT code. DD-RSH-CAM's share of exact exchange falls from 100% at short range to 24% at long range, which is the inverse of the crystal's electronic permittivity, and is half way between at 0.4 Å.", "As the Fermi level rises through the gap, the defect's charge goes from +1 to 0. (+1/0) is shallow: no deeper state of its electron was found, and a hydrogen-like model with a calculated band mass of 0.27 free-electron masses binds it by roughly 0.073 eV. No negative state was found to be stable in the gap (though the crossing (+1/−1) lies only 0.05 eV inside the conduction band).", "Counting from the valence-band top, the study from r²SCAN's energies, in HSE06's gap of 3.6 eV, has (+1/0) shallow, about 0.073 eV from the conduction-band bottom by a hydrogen-like model.", "At a charge of +1, it has 4 S at 2.28 Å, where Mg had 4 S at 2.45 Å."]}, "run_times": {"this_property": ["Our DFT code, r²SCAN DFPT permittivity and Born charges with their ground state (24 atoms, 25 k-points, further k-points of its own for the field's response): 74 s on 16 vCPUs (AMD EPYC).", "Our DFT code, RPA@r²SCAN dielectric matrix at one q-point with its ground state (24 atoms, 2 k-points, 2,355 empty bands, 100 eV screening cutoff): 2.1 min on 16 vCPUs (AMD EPYC).", "Our DFT code, DD-RSH-CAM single point (24 atoms, 15 k-points): 2.0 min on 16 vCPUs (AMD EPYC).", "Our DFT code, r²SCAN single point (24 atoms, 25 k-points): 18 s on 4 vCPUs (Intel Xeon 6975P-C).", "Our DFT code, HSE06 single point (24 atoms, 15 k-points): 1.9 min on 16 vCPUs (Intel Xeon).", "Our DFT code, r²SCAN single point with band energies (24 atoms, 32 k-points, bands at 4 k-points): 29 s on 4 vCPUs (Intel Xeon 6975P-C).", "Our DFT code, r²SCAN DFPT Γ-point phonons, permittivity and Born charges with their ground state (24 atoms, 25 k-points, further k-points of its own for the field's response): 98 s on 16 vCPUs (AMD EPYC).", "pydefect, finite-size charge corrections, 20 runs: 2 to 4 s each on 4 vCPUs (AMD EPYC), summing to 48 s.", "Its runs, timed or not, include those on the perfect crystal, and the semilocal search for the defect's structures."]}}